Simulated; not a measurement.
{"title": "On HfF₄(100) with one added HfF₄ unit, one Hf atom takes 2 CH₃ in exchange for the surface's halide", "sort": "ligand exchange", "process": "A model of a step in thermal atomic layer etching. Materials and reagents are varied systematically, so this pair needn't be a known or workable etch.", "surface": "HfF₄(100) with one added HfF₄ unit. The reacting atom is the added Hf. As prepared it has 6 F as neighbours, of which 2 F are terminal. But the starting surface here is a rebuilt form that a search found, 0.09 eV below the prepared one in r²SCAN+rVV10, in which the Hf atom has 6 F as neighbours.", "notation": "Each energy is that of its equation's right side less the left, so it's negative where energy is released. What isn't in square brackets is a gas.", "series": [{"series": "On fluorides and fluorinated surfaces, a metal atom takes 2 CH₃ in exchange for the surface's halide", "what_changes": "the surface", "here": "HfF₄(100) with one added HfF₄ unit"}, {"series": "On surfaces of HfF₄, a metal atom takes 2 CH₃ in exchange for the surface's halide", "what_changes": "the face or the site", "here": "HfF₄(100) with one added HfF₄ unit"}, {"series": "On HfF₄(100) with one added HfF₄ unit, one Hf atom takes 2 of an anionic ligand in exchange for the surface's halide", "what_changes": "the ligand", "here": "CH₃"}, {"series": "On HfF₄(100) with one added HfF₄ unit, one Hf atom takes one CH₃ after another", "what_changes": "their number", "here": 2}], "method": {"slab": "The slab was cut from the crystal, at r²SCAN+rVV10's lattice, as a stoichiometric and nonpolar one whose ending the learned potential PET-MAD chose. Both its sides were relaxed in r²SCAN+rVV10 before its lowest atoms were held. One formula unit was then put on top, in the lowest place that the potential found, as a model of a rough surface. A search with that potential then led to a lower form of its top, which DFT confirmed and relaxed. For this record DFT relaxed all but the 54 held atoms of the slab's 165 (Hf₃₃F₁₃₂), in a periodic cell of 12.51 by 12.51 Å at 104° (1.52 nm²) that is 35 Å high.", "dft": "Plane-wave PAW DFT in our DFT code, with a cutoff of 570 eV (around which the plane waves fade out), the Γ point alone, Gaussian smearing of 0.02 eV and a dipole correction. Each gas is one molecule in a box, at the same cutoff. Structures were converged on r²SCAN+rVV10's own forces, to 0.03 eV/Å unless a doubt says otherwise, by our optimiser, in which a learned potential only chooses the next point. Each energy is then a single point with a search for lower electronic states, magnetic ones included. The values in HSE06-D3(BJ), rev-vdW-DF2, RPBE and ωB97M-V are such single points on r²SCAN+rVV10's structures, and not those methods' own minima or saddles. RPBE has no dispersion term, so can put a state that dispersion binds, as it does a large adsorbed molecule, far too high.", "search": "Each changed surface was searched with the potential PET-MAD-S 1.6, learned from r²SCAN without spin, with D3(BJ) added, in 144 to 480 relaxations from random starts, short hot dynamics, ligands placed anew and hops of anions. Only forms in which every ligand is whole and bonded to the reacting atom, and no other metal atom has moved by over 1.6 Å, were counted. Those counts include a deeper search, from new starts and with more moves of anions, for the surface with 2 CH₃ on its Hf atom and 2 F fewer and the surface without its Hf atom and 4 F. The vacancy was also searched without the limit on moves, which gained 0.1 eV at most. More starts were then made from these states' forms and their relatives' (with other ligands, or more or fewer, on this slab or a like one), and most were first relaxed and ranked with a second learned potential. Such a start led DFT to the given form of [the starting surface]. This record's counts and times leave out that ranking, and the starts that weren't kept. Molecules' shapes and spins were searched with the learned potential OrbMol-v2. DFT relaxed the lowest one or few of each, and its own lowest is given. A lower form may exist.", "crystal": "The bulk crystal is HfF₄ in the space group C2/c, relaxed in r²SCAN+rVV10, with a 3×3×4 mesh of k-points."}, "known_errors": ["This sort missed our check against the temperatures at which chlorosilanes and TiCl₄ begin to etch fluoride powders, which tests only an order. Over 17 cases, the energy of an atom's whole removal from one flat face in r²SCAN+rVV10 put 28 of 38 like pairs (74%) in the measured order, where the mark was 75% and chance gives 50%. Those cases rest on seven slabs, and no other ligand or sort of surface was tested.", "A search with twice the effort and another seed led DFT to a form of one of the changed surfaces over 0.1 eV lower in 11 of 46 repeated cases (by up to 1.33 eV). Those repeats were made without any deeper search. On halides, slabs with 1.5 to 2.1 times the atoms changed 12 cases' energies by 0.076 eV on average (2.1% of their mean size), and by at most 0.22. VASP, on the same structures and where it found the same total moments, changed 26 cases' energies by 0.035 eV on average (1.3% of their mean size), and by at most 0.18. A finer k-mesh changed 24 cases' energies by 0.007 eV on average (0.2% of their mean size), and by at most 0.08.", "With two or more ligands on the atom, one search alone can miss a far lower form. ", "Molecules and crystals passed our check of the changes between like cases, against measured or tabulated enthalpies, which include the vibrations that these energies lack. r²SCAN+rVV10's mean errors, with their shares of the enthalpies' mean size, were 0.17 eV (5%) for 19 sublimations of halides, 0.10 eV (9%) for 13 gaseous dimers and adducts, 0.31 eV (33%) for 9 gas reactions that each exchange two to four F for Cl (half of it from InF₃ alone) and 0.33 eV (35%) for 4 reactions that form gaseous acetylacetonates. In the first two groups its values mostly lie above the enthalpies. On r²SCAN+rVV10's structures the four shares were 4, 8, 50 and 52% in HSE06-D3(BJ); 11, 10, 39 and 46% in rev-vdW-DF2; 43, 42, 41 and 53% in RPBE; 4, 5, 35 and 24% in ωB97M-V.", "Energies are electronic ones, extrapolated to no smearing, with no zero-point, thermal or entropy terms and no spin–orbit coupling. They hold for this slab and coverage, and the slab's size wasn't varied for this case.", "These are differences between minima. No barrier was calculated, nor any decomposition of the ligands, and each gas is the one written molecule, though some would condense or form larger ones."], "values": [{"quantity": "energy to take up the last ligand from its acid", "definition": "[the surface with 1 CH₃ on its Hf atom and 1 F fewer] + CH₄ → [the surface with 2 CH₃ on its Hf atom and 2 F fewer] + HF", "eV": {"r²SCAN+rVV10": 2.46, "HSE06-D3(BJ)": 2.46, "rev-vdW-DF2": 2.53, "RPBE": 3.01, "ωB97M-V": 2.37}, "agreement": "The 4 methods with dispersion agree on the sign, and span 0.16 eV, or 7% of r²SCAN+rVV10's value. RPBE, without dispersion, has the same sign as r²SCAN+rVV10."}, {"quantity": "energy for the atom to leave with its ligands", "definition": "[the surface with 2 CH₃ on its Hf atom and 2 F fewer] → [the surface without its Hf atom and 4 F] + HfF₂(CH₃)₂", "eV": {"r²SCAN+rVV10": 1.98, "HSE06-D3(BJ)": 1.46, "rev-vdW-DF2": 1.11, "RPBE": -0.94, "ωB97M-V": 2.05}, "agreement": "The 4 methods with dispersion agree on the sign, and span 0.94 eV, or 47% of r²SCAN+rVV10's value. RPBE, without dispersion, has the opposite sign to r²SCAN+rVV10."}, {"quantity": "energy for the atom to leave as its plain halide", "definition": "[the starting surface] → [the surface without its Hf atom and 4 F] + HfF₄", "eV": {"r²SCAN+rVV10": 2.21, "HSE06-D3(BJ)": 1.61, "rev-vdW-DF2": 1.27, "RPBE": -0.78, "ωB97M-V": 2.27}, "agreement": "The 4 methods with dispersion agree on the sign, and span 1.00 eV, or 45% of r²SCAN+rVV10's value. RPBE, without dispersion, has the opposite sign to r²SCAN+rVV10."}, {"quantity": "energy of the whole removal from this site", "definition": "[the starting surface] + 2 CH₄ → [the surface without its Hf atom and 4 F] + HfF₂(CH₃)₂ + 2 HF", "eV": {"r²SCAN+rVV10": 6.91, "HSE06-D3(BJ)": 6.05, "rev-vdW-DF2": 5.84, "RPBE": 3.77, "ωB97M-V": 6.82}, "agreement": "The 4 methods with dispersion agree on the sign, and span 1.07 eV, or 15% of r²SCAN+rVV10's value. RPBE, without dispersion, has the same sign as r²SCAN+rVV10."}, {"quantity": "energy of the whole removal from the bulk crystal", "definition": "[one Hf atom's share of the bulk crystal] + 2 CH₄ → HfF₂(CH₃)₂ + 2 HF", "eV": {"r²SCAN+rVV10": 7.43, "HSE06-D3(BJ)": 6.83, "rev-vdW-DF2": 6.55, "RPBE": 5.03, "ωB97M-V": 7.33}, "agreement": "The 4 methods with dispersion agree on the sign, and span 0.88 eV, or 12% of r²SCAN+rVV10's value. RPBE, without dispersion, has the same sign as r²SCAN+rVV10."}, {"quantity": "energy to take up the last ligand from another reagent", "definition": "[the surface with 1 CH₃ on its Hf atom and 1 F fewer] + Al(CH₃)₃ → [the surface with 2 CH₃ on its Hf atom and 2 F fewer] + AlF(CH₃)₂", "eV": {"r²SCAN+rVV10": 0.29, "HSE06-D3(BJ)": 0.42, "rev-vdW-DF2": 0.43, "RPBE": 0.95, "ωB97M-V": 0.25}, "agreement": "The 4 methods with dispersion agree on the sign, and span 0.18 eV, or 62% of r²SCAN+rVV10's value. RPBE, without dispersion, has the same sign as r²SCAN+rVV10."}, {"quantity": "energy of the whole removal from this site by that reagent", "definition": "[the starting surface] + 2 Al(CH₃)₃ → [the surface without its Hf atom and 4 F] + HfF₂(CH₃)₂ + 2 AlF(CH₃)₂", "eV": {"r²SCAN+rVV10": 2.57, "HSE06-D3(BJ)": 1.98, "rev-vdW-DF2": 1.63, "RPBE": -0.35, "ωB97M-V": 2.59}, "agreement": "The 4 methods with dispersion agree on the sign, and span 0.96 eV, or 37% of r²SCAN+rVV10's value. RPBE, without dispersion, has the opposite sign to r²SCAN+rVV10."}], "notes": ["HSE06-D3(BJ), rev-vdW-DF2 and above all RPBE put the prepared surface below the rebuilt one, which shifts their values wherever only one side is rebuilt.", "In the search for the surface with 1 CH₃ on its Hf atom and 1 F fewer, the learned potential met a form 0.64 eV below its own lowest, in which a ligand broke up or bonded to another atom than a metal's, and which DFT didn't calculate. That potential is unreliable where electrons pass to such a metal: it put a hydride on ZrF₄ 2.2 eV lower with its H moved to an F, which in r²SCAN+rVV10 is 2.7 eV higher.", "In the search for the surface with 2 CH₃ on its Hf atom and 2 F fewer, the learned potential met a form 2.69 eV below its own lowest, in which a ligand broke up or bonded to another atom than a metal's, and which DFT didn't calculate. That potential is unreliable where electrons pass to such a metal: it put a hydride on ZrF₄ 2.2 eV lower with its H moved to an F, which in r²SCAN+rVV10 is 2.7 eV higher.", "With 2 CH₃, a form with a ligand on a neighbouring atom may lie lower."], "states": {"about": "All of these are r²SCAN+rVV10's, unless a key names another method. An atom's number is its place in the cell, and a bonded neighbour is any atom within about 1.3 times the sum of the covalent radii. A slab's gap and edges are those of the whole thin slab at its k-points, surface states and underside included, so they aren't the material's own. Where a molecule has no bound empty level, its LUMO is a state of its box. The dipole is the whole cell's, and is positive where its positive end is on top. Numbers differ from state to state. Positions are those of the reacting atom, its ligands and their bonded neighbours, or of the atoms around a vacancy, with the vacuum along +z.", "each": [{"state": "the starting surface", "formula": "Hf₃₃F₁₃₂", "other_starts_relaxed_by_dft_lie_higher_by_eV": [0.09], "bonded_neighbours_Å": {"Hf161": "F165 1.88, F150 1.98, F163 2.03, F162 2.05, F144 2.06, F164 2.07"}, "bonds_that_tie_it_to_the_surface_Å": {"Hf161": [1.98, 2.03, 2.05, 2.06, 2.07]}, "bader_charges_e": {"Hf161": 2.91}, "gap_eV": {"r²SCAN+rVV10": 5.83, "HSE06-D3(BJ)": 7.43}, "band_edges_from_the_vacuum_eV": {"r²SCAN+rVV10": {"highest_filled": -10.15, "lowest_empty": -4.32}, "HSE06-D3(BJ)": {"highest_filled": -11.32, "lowest_empty": -3.89}}, "dipole_e_Å": 0.37, "positions_Å": "F144 2.66 -0.51 17.29; F150 2.11 -2.61 18.68; Hf161 2.89 -0.89 19.29; F162 3.44 1.08 19.09; F163 0.98 -0.21 19.30; F164 4.79 -1.47 18.71; F165 3.14 -1.11 21.14"}, {"state": "the surface with 1 CH₃ on its Hf atom and 1 F fewer", "formula": "Hf₃₃CH₃F₁₃₁", "other_starts_relaxed_by_dft_lie_higher_by_eV": [0.24, 0.24, 0.25], "bonded_neighbours_Å": {"Hf161": "F162 1.89, F150 2.05, F163 2.08, F164 2.16, F144 2.20, C165 2.16"}, "bonds_that_tie_it_to_the_surface_Å": {"Hf161": [2.05, 2.08, 2.16, 2.2]}, "ligands'_bonds_to_metal_atoms_Å": ["CH₃: C165–Hf161 2.16"], "rise_from_its_starting_place_Å": 0.39, "bader_charges_e": {"Hf161": 2.75, "C165": -0.55, "sum over the ligands": -0.49}, "gap_eV": {"r²SCAN+rVV10": 2.86, "HSE06-D3(BJ)": 3.93}, "dipole_e_Å": 0.1}, {"state": "the surface with 2 CH₃ on its Hf atom and 2 F fewer", "formula": "Hf₃₃C₂H₆F₁₃₀", "other_starts_relaxed_by_dft_lie_higher_by_eV": [0.04, 0.07, 0.14], "bonded_neighbours_Å": {"Hf160": "F162 2.11, F144 2.20, F163 2.20, F161 2.21, F149 2.26, C164 2.18, C168 2.18"}, "bonds_that_tie_it_to_the_surface_Å": {"Hf160": [2.11, 2.2, 2.2, 2.21, 2.26]}, "ligands'_bonds_to_metal_atoms_Å": ["CH₃: C164–Hf160 2.18", "CH₃: C168–Hf160 2.18"], "rise_from_its_starting_place_Å": 0.12, "bader_charges_e": {"Hf160": 2.59, "C164": -0.49, "C168": -0.48, "sum over the ligands": -0.97}, "gap_eV": {"r²SCAN+rVV10": 2.64, "HSE06-D3(BJ)": 3.68}, "band_edges_from_the_vacuum_eV": {"r²SCAN+rVV10": {"highest_filled": -7.0, "lowest_empty": -4.36}, "HSE06-D3(BJ)": {"highest_filled": -7.63, "lowest_empty": -3.95}}, "dipole_e_Å": 0.33, "positions_Å": "F144 2.66 -0.84 17.24; F149 2.51 -3.18 18.60; Hf160 2.90 -1.11 19.41; F161 3.33 1.00 18.91; F162 1.03 -0.16 19.15; F163 4.82 -1.81 18.59; C164 1.76 -2.09 20.99; H165 2.35 -2.89 21.45; H166 1.49 -1.38 21.78; H167 0.83 -2.54 20.61; C168 4.28 -0.49 20.98; H169 5.15 0.04 20.59; H170 3.76 0.18 21.68; H171 4.63 -1.35 21.56"}, {"state": "CH₄", "formula": "CH₄", "bonded_neighbours_Å": {"H1": "C2 1.09"}, "bader_charges_e": {"H1": -0.01, "C2": 0.02}}, {"state": "HF", "formula": "HF", "bonded_neighbours_Å": {"H1": "F2 0.92"}, "bader_charges_e": {"H1": 0.72, "F2": -0.72}}, {"state": "the surface without its Hf atom and 4 F", "formula": "Hf₃₂F₁₂₈", "other_starts_relaxed_by_dft_lie_higher_by_eV": [0.29], "bonded_neighbours_Å": {"F144": "Hf24 1.88", "F149": "Hf32 1.87", "F160": "Hf29 1.87", "Hf24": "F144 1.88, F145 1.91, F123 2.11, F118 2.12, F132 2.16, F117 2.19, F133 2.23", "Hf25": "F143 1.87, F133 2.01, F119 2.02, F110 2.02, F124 2.04, F116 2.11", "Hf32": "F149 1.87, F111 2.06, F138 2.06, F135 2.07, F115 2.09, F140 2.13, F137 2.18", "Hf27": "8 F at 2.06 to 2.13"}, "gap_eV": {"r²SCAN+rVV10": 6.04, "HSE06-D3(BJ)": 7.61}, "dipole_e_Å": 0.0, "positions_Å": "Hf24 2.93 2.69 17.87; Hf25 -0.49 0.46 17.83; Hf27 2.47 -0.37 15.09; Hf32 2.19 -4.04 16.97; F144 3.65 1.93 19.43; F149 2.15 -3.84 18.83; F160 5.85 -2.02 18.85"}, {"state": "HfF₂(CH₃)₂", "formula": "HfC₂H₆F₂", "bonded_neighbours_Å": {"Hf1": "F2 1.89, F3 1.89, C4 2.18, C8 2.18"}, "bader_charges_e": {"Hf1": 2.5, "F2": -0.71, "F3": -0.71, "C4": -0.55, "C8": -0.55}, "homo_lumo_gap_eV": {"r²SCAN+rVV10": 5.44, "HSE06-D3(BJ)": 6.42}, "positions_Å": "Hf1 7.16 7.90 8.05; F2 6.12 6.64 7.11; F3 6.57 9.69 7.92; C4 7.23 7.33 10.16; H5 6.26 7.44 10.66; H6 7.54 6.29 10.28; H7 7.94 7.96 10.71; C8 9.23 7.78 7.36; H9 9.34 7.98 6.28; H10 9.87 8.50 7.88; H11 9.65 6.79 7.55"}, {"state": "HfF₄", "formula": "HfF₄", "bonded_neighbours_Å": {"Hf1": "F5 1.89, F2 1.89, F4 1.89, F3 1.89"}, "bader_charges_e": {"Hf1": 2.78, "F5": -0.69}}, {"state": "Al(CH₃)₃", "formula": "AlC₃H₉", "bonded_neighbours_Å": {"Al1": "C2 1.95, C10 1.95, C6 1.95"}, "bader_charges_e": {"Al1": 2.35, "C10": -0.75}}, {"state": "AlF(CH₃)₂", "formula": "AlC₂H₆F", "bonded_neighbours_Å": {"Al1": "F2 1.66, C3 1.94, C7 1.94"}, "bader_charges_e": {"Al1": 2.41, "F2": -0.89, "C7": -0.77}}]}, "run_times": ["r²SCAN+rVV10 relaxation in our DFT code, with the learned potential PET-MAD choosing the steps, 14 runs (160 to 171 atoms): 95 to 368 s each on 16 vCPUs (AMD EPYC, AMD EPYC 9755, Intel Xeon).", "r²SCAN+rVV10 single point in our DFT code, with a search for lower electronic states, 14 runs (160 to 171 atoms): 199 to 413 s each on 16 vCPUs (AMD EPYC, AMD EPYC 9755, Intel Xeon).", "search for low forms with the learned potential PET-MAD and D3(BJ), 7 runs (160 to 171 atoms): 2,297 to 6,345 s each on 16 vCPUs (AMD EPYC).", "search for low forms with the learned potential PET-MAD and D3(BJ) (165 atoms): 3,298 s on 32 vCPUs (AMD EPYC).", "rev-vdW-DF2 single point in our DFT code, with a search for lower electronic states, 5 runs (160 to 171 atoms): 113 to 202 s each on 16 vCPUs (AMD EPYC, AMD EPYC 9755, Intel Xeon).", "RPBE single point in our DFT code, with a search for lower electronic states, 5 runs (160 to 171 atoms): 76 to 267 s each on 16 vCPUs (AMD EPYC, AMD EPYC 9755, Intel Xeon).", "HSE06-D3(BJ) single point in our DFT code, with a search for lower electronic states (165 atoms): 26 s on one H100.", "ωB97M-V single point in our DFT code, with a search for lower electronic states (165 atoms): 86 s on one H100.", "HSE06-D3(BJ) single point in our DFT code, with a search for lower electronic states, 4 runs (160 to 171 atoms): 26 to 32 s each on one H200.", "ωB97M-V single point in our DFT code, with a search for lower electronic states, 4 runs (160 to 171 atoms): 71 to 94 s each on one H200.", "search for a molecule's low forms with the learned potential OrbMol-v2, 6 runs (2 to 13 atoms): 12 to 18 s each on 8 vCPUs (AMD EPYC, Intel Xeon).", "r²SCAN+rVV10 relaxation of a molecule in our DFT code, with the learned potential OrbMol-v2 choosing the steps, 6 runs (2 to 13 atoms): 12 to 43 s each on 16 vCPUs (AMD EPYC).", "r²SCAN+rVV10 single point of a molecule in our DFT code, with a search for lower electronic states, 6 runs (2 to 13 atoms): 32 to 62 s each on 8 vCPUs (AMD EPYC).", "rev-vdW-DF2 single point of a molecule in our DFT code, with a search for lower electronic states, 6 runs (2 to 13 atoms): 18 to 36 s each on 8 vCPUs (AMD EPYC).", "RPBE single point of a molecule in our DFT code, with a search for lower electronic states, 6 runs (2 to 13 atoms): 9 to 50 s each on 8 vCPUs (AMD EPYC).", "HSE06-D3(BJ) single point of a molecule in our DFT code, with a search for lower electronic states, 4 runs (2 to 13 atoms): 19 to 41 s each on 8 vCPUs (AMD EPYC).", "ωB97M-V single point of a molecule in our DFT code, with a search for lower electronic states, 2 runs (2 to 5 atoms): 66 to 72 s each on 8 vCPUs (AMD EPYC).", "HSE06-D3(BJ) single point of a molecule in our DFT code, with a search for lower electronic states, 2 runs (5 to 11 atoms): 11 to 14 s each on one H200.", "ωB97M-V single point of a molecule in our DFT code, with a search for lower electronic states, 3 runs (10 to 13 atoms): 19 to 22 s each on one H200.", "ωB97M-V single point of a molecule in our DFT code, with a search for lower electronic states (5 atoms): 17 s on one H100.", "a run of our DFT code that needed more memory, 2 runs (10 to 13 atoms): 31 to 49 s each on 8 vCPUs (AMD EPYC).", "r²SCAN+rVV10 single point of the bulk crystal in our DFT code, with a search for lower electronic states (30 atoms): 32 s on 16 vCPUs (AMD EPYC).", "rev-vdW-DF2 single point of the bulk crystal in our DFT code, with a search for lower electronic states (30 atoms): 13 s on 16 vCPUs (AMD EPYC).", "RPBE single point of the bulk crystal in our DFT code, with a search for lower electronic states (30 atoms): 12 s on 16 vCPUs (AMD EPYC).", "HSE06-D3(BJ) single point of the bulk crystal in our DFT code, with a search for lower electronic states (30 atoms): 26 s on one H200.", "ωB97M-V single point of the bulk crystal in our DFT code, with a search for lower electronic states (30 atoms): 43 s on one H200."]}